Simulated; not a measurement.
{"formula": "AcCuS2", "space_group": "P2_1/c", "property": "electric field gradients and quadrupole couplings", "method": {"name": "r²SCAN", "program": "dft", "known_error": "In our tests on 74 crystals, 83 quadrupole couplings of various elements lay typically 10% from the measured ones, and within 25% four times in five, though small ones can be far off."}, "notes": ["The gradients are for atoms at rest. Vzz is the tensor's principal value of largest size. A coupling is the size of eQVzz/h, for the isotope's tabulated quadrupole moment Q (Stone, IAEA, INDC(NDS)-0833, 2021). A site's number counts its element's sites in the structure's order.", "We haven't compared a gradient at Ac with measurement, so the known error doesn't cover it.", "The values leave out spin–orbit coupling.", "The remaining notes are on the crystal's structure and ground state.", "r²SCAN puts Cu's and Ag's filled d levels too high, so such a compound's gap is typically 0.6 to 1.1 eV too narrow, and can close."], "caution": "The crystal's structure or ground state is in some doubt; see the notes after the results.", "structure": {"cell": {"a": 6.827, "b": 7.712, "c": 7.304, "beta": 98.22}, "sites": [["Cu", "4e", 0.0745, 0.2177, 0.4723], ["Ac", "4e", 0.3144, 0.551, 0.7073], ["S", "4e", 0.077, 0.6436, 0.3141], ["S", "4e", 0.41, 0.2308, 0.493]], "relaxed_in": "r²SCAN", "starting_structure": "a calculated one from the Alexandria database"}, "values": {"sites": {"Cu": {"Vzz_1e21_V_per_m2": 9.29, "asymmetry": 0.14, "Vzz_axis": "at 77° to its shortest bond (to S)", "isotope": "63Cu", "quadrupole_coupling_size_MHz": 49.4, "highest_NQR_line_MHz": 24.8}, "Ac": {"Vzz_1e21_V_per_m2": -16.9, "asymmetry": 0.43}, "S1": {"Vzz_1e21_V_per_m2": 5.98, "asymmetry": 0.62, "isotope": "33S", "quadrupole_coupling_size_MHz": 10.0, "highest_NQR_line_MHz": 5.32}, "S2": {"Vzz_1e21_V_per_m2": 4.44, "asymmetry": 0.78, "isotope": "33S", "quadrupole_coupling_size_MHz": 7.45, "highest_NQR_line_MHz": 4.08}}}, "ground_state": {"method": "r²SCAN", "program": "dft", "energy_above_hull_meV_per_atom": 17, "magnetic_order": "none"}, "notes_on_the_results": {"notes": ["Among the atoms of Cu, Vzz lies along 2 different directions.", "By Löwdin's projections, Cu's d orbitals hold 9.77 electrons, and dxy + dx²−y² − (dxz + dyz)/2 − dz² is −0.05, with z along the axis of Vzz. These counts move charge from anions to cations, so they compare only between sites with like neighbours, and to about 0.03 electron. A positive imbalance makes Vzz more positive, but uneven p orbitals, which aren't counted, often outweigh it.", "The remaining notes are on the crystal's structure and ground state.", "The crystal lies 17 meV per atom above another structure of this formula, one from our own calculations in space group Pnma."]}, "run_times": {"this_property": ["r²SCAN single point with electric field gradients (16 atoms, 108 k-points): 29 s on 16 vCPUs (Intel Xeon).", "r²SCAN single point (16 atoms, 108 k-points): 38 s on 16 vCPUs (Intel Xeon).", "Together these used 18 vCPU-minutes."]}}